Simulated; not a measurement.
{"material": "amorphous SiO₂/largely crystalline HfO₂ with an oxide layer of Sc, at 10.9×10¹⁴ cations/cm²", "family": "thinner and thicker dipole layers between amorphous silica and largely crystalline hafnia", "design": {"dopant": "Sc", "codopant": null, "share": 50, "cations": 12}, "added_cations_1e14_per_cm2": {"Sc": 10.88}, "method": "Learned potentials made this structure. NEP89 quenched the two films, and PET-MAD relaxed them, and then, with every mass set to 25 u, melted the middle of the stack at 5000 K, held it at 3200 K for 4.5 ps, cooled it to 1400 K in 9 ps and then to 100 K, and relaxed it. r²SCAN at 500 eV (PAW, Γ point, dipole correction) then relaxed it for up to 12 steps, towards 0.12 eV/Å. Atoms tagged 0 stayed where the potentials put them, and those tagged 2 moved as one body. The undoped stacks' and crystalline oxides' values were calculated beforehand in the DFT code, with the same PAW files. A threshold shift is the vacuum step of a blank, which is the same stack with a layer of HfO₂, less this stack's. The blank's layer has as many cations as this one. What HSE06 adds to the blank is taken from a blank with eight. No cell was tested for whether bonds still join the silica to the hafnia.", "check_against_measurements": "At this dose the method failed its check. With La, Al and Y, mean shifts from the blank were 0.37 V off, where predicting no shift gives 0.29, though the three came out in the measured order. From the stack with no layer, which wasn't the check's zero, they were 0.20 V off. The measured values were interpolated or scaled from other doses, and the other elements and quantities are unchecked at this one. Measured with Sc alone, in other stacks: −0.05 V for a whole film of its oxide, with fixed charge taken out (Adachi et al., ECS Transactions 11(4), 157, 2007).", "limits": "There is no silicon channel, gate metal or fixed charge, and the layer was put at the interface by hand. The potentials have no explicit long-range electrostatics. PET-MAD's energies favour large dipoles more than r²SCAN's do, so it probably exaggerates differences between layers. The slab's free faces can set its gap. The melt's height is fixed by an assumed volume for each oxide, which the added thickness mostly repeats.", "note": "This is one small glass. Its step scatters from glass to glass by 0.6 to 1.2 V, depending on the layer, so only the mean of many is a prediction. A state's shares are as the DFT code divides it among the atoms, and another division would give other shares.", "zero_of_the_shifts": "The blank only adds HfO₂ to HfO₂, which should shift nothing, yet its vacuum step lies 0.41 ± 0.05 V from that of the stack with no layer, for an unknown cause. So the zero of these shifts is unsure by about that much, and those from the blank were mostly more negative than the measured ones. This layer's mean shift is negative from the blank and positive from the stack with no layer, so the calculation doesn't show which way it moves a threshold.", "threshold_shift_of_all_cells_V": {"mean": -0.152, "standard_error": 0.078, "cells": 127, "mean_from_the_stack_with_no_layer": 0.263}, "r2SCAN": {"vacuum_step_hafnia_less_silica_eV": -1.26, "slab_gap_eV": 3.881, "highest_filled_state_shares": {"O": 0.96, "Si": 0.0, "Hf": 0.04, "Sc": 0.0}, "lowest_empty_state_shares": {"O": 0.41, "Si": 0.0, "Hf": 0.55, "Sc": 0.04}, "threshold_shift_V": -0.534, "largest_force_left_eV_per_angstrom": 0.048, "dopants": {"Sc": {"effective_coordination_number": 5.15, "oxygen_bond_angstrom": 2.083, "share_of_its_oxygens_on_Si": 0.44, "share_of_its_oxygens_on_Hf": 0.51}}, "Si_O_Si_bridges": 39, "oxygens_on_one_Si": 18, "O_O_bonds": 0}, "structure_from_the_learned_potentials": {"cell_angstrom": [10.5, 10.5, 30.0], "elements": "O O O O O O O O O O Si O O Si O Si O Si Si Si O O Si O Si Si O O O O O O O O O Si Si Si Si O O O O Si Si Si Si O O O O O O Si O Si Si Si O Si Si O O O Si O O O O O O O O O Hf O O Hf O O O O Hf Hf O Hf Hf O O O O O O O Hf Hf Hf O O O Hf O O O O Hf O O O O O Hf Hf O O O O Hf O O O Hf Hf O O Hf Hf O O O Hf O Hf O O Hf Hf O Hf O Hf O O O Sc O O O O O O Sc Sc O Sc O O Sc Sc O O O O O Sc O O Sc Sc Sc Sc O Sc O", "tags": "111111010110011001101100110001111110100000001100101011010100010101000000212212122222111121121111122112211112221212222211212122112222211111212211111111111111111111111111111111", "positions_angstrom": [[10.103, 6.395, 13.271], [1.889, 6.815, 15.037], [9.366, 9.225, 11.327], [1.338, 9.93, 10.825], [9.464, 3.316, 9.247], [9.591, 7.94, 17.077], [4.453, 9.65, 6.779], [1.138, 0.424, 19.155], [8.537, 1.467, 6.33], [9.95, 5.096, 11.092], [1.814, 5.587, 16.07], [7.376, 3.233, 5.018], [0.946, 4.693, 7.019], [7.891, 4.177, 16.444], [5.801, 0.102, 10.638], [6.876, 3.673, 8.941], [5.668, 2.308, 6.542], [6.031, 10.393, 12.228], [0.015, 2.135, 9.363], [7.638, 4.477, 6.058], [7.516, 4.712, 10.01], [6.947, 2.121, 9.441], [7.037, 1.801, 5.803], [3.736, 7.984, 8.838], [2.55, 2.773, 16.004], [0.148, 8.873, 10.396], [4.227, 7.091, 6.431], [0.634, 2.072, 6.611], [2.06, 8.692, 6.913], [7.053, 9.022, 17.232], [8.18, 8.348, 14.857], [3.853, 5.797, 10.31], [0.065, 8.86, 14.37], [0.104, 1.732, 10.889], [1.317, 2.258, 16.869], [10.15, 5.696, 7.043], [0.357, 6.176, 11.889], [1.544, 3.213, 7.349], [5.978, 0.838, 9.19], [6.539, 0.26, 5.426], [0.088, 8.867, 8.745], [5.784, 6.479, 8.408], [7.687, 3.846, 7.556], [4.573, 2.698, 7.668], [5.79, 7.369, 12.172], [4.732, 6.921, 9.525], [0.469, 8.68, 7.163], [9.09, 5.178, 5.918], [5.723, 7.582, 10.6], [5.279, 3.87, 8.583], [4.783, 0.418, 13.124], [10.352, 9.984, 6.387], [4.134, 4.395, 12.615], [1.171, 0.809, 11.664], [9.738, 0.863, 8.518], [3.426, 5.623, 11.863], [5.798, 6.813, 6.801], [9.141, 4.795, 9.767], [4.536, 1.378, 8.624], [9.944, 0.983, 6.917], [3.575, 8.362, 7.249], [1.861, 5.566, 12.137], [6.461, 5.6, 5.972], [2.548, 1.586, 11.828], [6.073, 9.755, 6.642], [8.103, 5.794, 16.262], [9.519, 5.755, 8.536], [6.605, 8.215, 6.49], [3.15, 3.108, 7.008], [6.627, 10.364, 8.058], [1.504, 2.949, 8.936], [10.481, 7.232, 6.646], [4.726, 1.436, 23.165], [5.375, 0.16, 18.882], [1.224, 8.157, 24.555], [1.221, 9.411, 22.972], [7.576, 3.658, 14.927], [6.473, 5.573, 23.454], [2.8, 9.356, 14.361], [1.226, 6.686, 23.167], [6.472, 4.198, 24.925], [8.22, 9.413, 22.972], [9.973, 5.574, 23.455], [4.726, 2.906, 24.556], [6.763, 2.828, 20.871], [1.326, 4.376, 20.882], [8.127, 1.198, 20.432], [9.989, 5.119, 21.374], [8.223, 6.688, 23.164], [2.944, 5.562, 21.195], [3.068, 0.136, 21.268], [1.227, 4.16, 22.975], [8.816, 0.522, 15.116], [3.474, 8.52, 19.077], [5.105, 8.967, 17.785], [8.794, 9.74, 16.651], [1.826, 9.493, 18.111], [2.975, 1.758, 24.982], [2.973, 4.199, 24.933], [8.91, 2.896, 19.663], [1.474, 1.304, 20.9], [9.969, 1.759, 24.982], [2.976, 7.009, 24.982], [5.829, 8.286, 19.97], [5.672, 6.902, 17.618], [8.169, 4.376, 20.824], [1.112, 5.391, 19.171], [6.473, 9.449, 24.93], [8.224, 1.441, 23.156], [4.724, 6.688, 23.163], [6.407, 5.374, 21.247], [9.971, 0.323, 23.455], [4.717, 3.812, 20.792], [6.472, 7.007, 24.982], [9.974, 7.009, 24.981], [4.73, 9.412, 22.97], [4.721, 4.161, 22.974], [2.973, 0.323, 23.455], [2.912, 5.898, 17.243], [9.934, 0.841, 21.293], [1.223, 1.436, 23.172], [4.896, 9.852, 20.723], [4.725, 8.157, 24.554], [0.854, 2.816, 19.681], [2.974, 9.45, 24.924], [8.224, 2.907, 24.551], [1.18, 10.369, 14.792], [0.486, 10.171, 16.704], [8.224, 4.165, 22.969], [6.478, 1.756, 24.979], [8.223, 8.158, 24.556], [9.972, 4.201, 24.926], [6.476, 0.321, 23.454], [2.769, 2.899, 21.282], [2.858, 1.649, 14.81], [10.233, 2.106, 18.141], [10.069, 6.455, 18.304], [1.006, 7.813, 18.84], [1.224, 2.909, 24.559], [3.443, 10.117, 16.999], [2.974, 5.571, 23.459], [9.969, 9.45, 24.927], [8.772, 0.598, 18.445], [5.907, 1.012, 15.94], [6.347, 6.509, 19.513], [4.634, 5.308, 19.287], [8.334, 5.876, 19.311], [4.525, 2.601, 19.335], [6.68, 6.22, 12.792], [5.017, 8.573, 15.621], [6.548, 0.226, 21.321], [5.385, 1.978, 17.754], [7.174, 1.683, 14.513], [7.422, 0.499, 12.806], [3.878, 2.336, 12.982], [0.388, 0.584, 13.101], [2.15, 4.195, 15.3], [3.64, 7.52, 14.568], [9.015, 9.691, 13.24], [5.8, 2.712, 13.416], [6.148, 8.825, 12.735], [9.15, 3.368, 17.056], [3.964, 3.099, 16.73], [0.277, 5.644, 16.571], [6.747, 7.334, 15.835], [6.534, 3.833, 17.353], [5.168, 5.823, 15.223], [6.022, 4.627, 13.774], [2.794, 6.535, 19.283], [9.868, 7.077, 15.06], [4.361, 10.49, 15.12], [0.649, 7.399, 10.875], [4.806, 5.052, 17.151], [4.152, 6.999, 12.606]]}, "structure_after_r2SCAN": {"cell_angstrom": [10.5, 10.5, 30.0], "elements": "O O O O O O O O O O Si O O Si O Si O Si Si Si O O Si O Si Si O O O O O O O O O Si Si Si Si O O O O Si Si Si Si O O O O O O Si O Si Si Si O Si Si O O O Si O O O O O O O O O Hf O O Hf O O O O Hf Hf O Hf Hf O O O O O O O Hf Hf Hf O O O Hf O O O O Hf O O O O O Hf Hf O O O O Hf O O O Hf Hf O O Hf Hf O O O Hf O Hf O O Hf Hf O Hf O Hf O O O Sc O O O O O O Sc Sc O Sc O O Sc Sc O O O O O Sc O O Sc Sc Sc Sc O Sc O", "tags": "111111010110011001101100110001111110100000001100101011010100010101000000212212122222111121121111122112211112221212222211212122112222211111212211111111111111111111111111111111", "positions_angstrom": [[10.332, 6.568, 13.252], [2.291, 6.965, 14.947], [9.613, 9.246, 11.358], [1.561, 9.949, 10.705], [9.479, 3.31, 9.352], [9.996, 8.161, 17.079], [4.453, 9.65, 6.779], [1.642, 0.742, 19.182], [8.537, 1.467, 6.33], [9.988, 5.199, 11.102], [2.261, 5.816, 16.066], [7.376, 3.233, 5.018], [0.946, 4.693, 7.019], [8.334, 4.365, 16.342], [5.922, 0.114, 10.655], [6.876, 3.673, 8.941], [5.668, 2.308, 6.542], [6.248, 10.412, 12.232], [0.035, 2.127, 9.372], [7.638, 4.477, 6.058], [7.53, 4.711, 10.008], [6.945, 2.126, 9.434], [7.037, 1.801, 5.803], [3.736, 7.984, 8.838], [3.002, 2.995, 15.992], [0.337, 8.887, 10.37], [4.227, 7.091, 6.431], [0.634, 2.072, 6.611], [2.06, 8.692, 6.913], [7.544, 9.276, 17.214], [8.558, 8.508, 14.797], [3.971, 5.824, 10.368], [0.437, 9.011, 14.485], [0.262, 1.691, 10.872], [1.822, 2.488, 16.931], [10.15, 5.696, 7.043], [0.508, 6.226, 11.854], [1.544, 3.213, 7.349], [5.978, 0.838, 9.19], [6.539, 0.26, 5.426], [0.088, 8.867, 8.745], [5.784, 6.479, 8.408], [7.687, 3.846, 7.556], [4.573, 2.698, 7.668], [5.904, 7.42, 12.096], [4.765, 6.966, 9.532], [0.469, 8.68, 7.163], [9.09, 5.178, 5.918], [5.746, 7.728, 10.548], [5.279, 3.87, 8.583], [5.053, 0.532, 13.127], [10.352, 9.984, 6.387], [4.313, 4.471, 12.689], [1.436, 0.827, 11.564], [9.738, 0.863, 8.518], [3.555, 5.665, 11.929], [5.798, 6.813, 6.801], [9.161, 4.818, 9.798], [4.536, 1.378, 8.624], [9.944, 0.983, 6.917], [3.575, 8.362, 7.249], [1.979, 5.537, 12.124], [6.461, 5.6, 5.972], [2.802, 1.627, 11.746], [6.073, 9.755, 6.642], [8.538, 5.978, 16.121], [9.519, 5.755, 8.536], [6.605, 8.215, 6.49], [3.15, 3.108, 7.008], [6.627, 10.364, 8.058], [1.504, 2.949, 8.936], [10.481, 7.232, 6.646], [5.32, 1.82, 23.156], [5.95, 0.442, 18.87], [1.818, 8.541, 24.546], [1.815, 9.795, 22.963], [7.925, 3.814, 14.852], [7.066, 5.956, 23.445], [3.177, 9.522, 14.499], [1.82, 7.069, 23.158], [7.066, 4.581, 24.916], [8.814, 9.797, 22.963], [10.567, 5.958, 23.446], [5.319, 3.289, 24.547], [7.338, 3.179, 20.93], [1.911, 4.736, 20.874], [8.682, 1.538, 20.448], [10.571, 5.491, 21.356], [8.817, 7.072, 23.156], [3.484, 5.975, 21.196], [3.657, 0.508, 21.253], [1.82, 4.543, 22.966], [9.228, 0.693, 15.051], [3.987, 8.845, 19.063], [5.62, 9.254, 17.785], [9.278, 9.995, 16.654], [2.352, 9.856, 18.107], [3.569, 2.142, 24.973], [3.567, 4.582, 24.924], [9.431, 3.234, 19.642], [2.042, 1.656, 20.887], [10.563, 2.143, 24.973], [3.569, 7.393, 24.974], [6.333, 8.574, 19.97], [6.153, 7.155, 17.614], [8.748, 4.733, 20.825], [1.698, 5.725, 19.16], [7.067, 9.833, 24.921], [8.818, 1.824, 23.147], [5.318, 7.071, 23.154], [6.986, 5.721, 21.238], [10.565, 0.707, 23.446], [5.319, 4.105, 20.788], [7.066, 7.39, 24.973], [10.567, 7.392, 24.972], [5.323, 9.796, 22.961], [5.314, 4.544, 22.965], [3.567, 0.707, 23.446], [3.411, 6.197, 17.171], [10.501, 1.202, 21.296], [1.816, 1.819, 23.163], [5.467, 10.184, 20.715], [5.319, 8.541, 24.545], [1.375, 3.158, 19.701], [3.568, 9.834, 24.915], [8.817, 3.291, 24.542], [1.547, 10.54, 14.762], [0.957, 10.421, 16.715], [8.817, 4.549, 22.96], [7.072, 2.14, 24.97], [8.816, 8.541, 24.547], [10.566, 4.584, 24.917], [7.07, 0.704, 23.445], [3.368, 3.269, 21.242], [3.242, 1.864, 14.79], [10.722, 2.42, 18.155], [10.621, 6.785, 18.346], [1.54, 8.158, 18.788], [1.817, 3.292, 24.55], [3.991, 10.522, 17.063], [3.568, 5.954, 23.45], [10.562, 9.834, 24.918], [9.298, 0.886, 18.455], [6.357, 1.225, 15.878], [6.881, 6.807, 19.487], [5.164, 5.577, 19.28], [8.873, 6.19, 19.297], [5.163, 2.888, 19.332], [6.842, 6.246, 12.57], [5.43, 8.809, 15.674], [7.119, 0.563, 21.314], [5.856, 2.203, 17.694], [7.564, 1.837, 14.4], [7.669, 0.462, 12.794], [4.172, 2.408, 12.885], [0.728, 0.585, 13.028], [2.549, 4.406, 15.324], [4.068, 7.694, 14.616], [9.368, 9.772, 13.26], [6.125, 2.828, 13.324], [6.242, 8.842, 12.757], [9.606, 3.562, 16.95], [4.424, 3.335, 16.694], [0.746, 5.893, 16.637], [7.164, 7.55, 15.818], [7.003, 4.065, 17.296], [5.604, 6.062, 15.196], [6.308, 4.741, 13.722], [3.35, 6.874, 19.269], [10.236, 7.205, 15.078], [4.759, 10.711, 15.15], [0.866, 7.41, 10.812], [5.288, 5.287, 17.157], [4.3, 7.046, 12.625]]}, "run_times": ["melt and quench of 2 cells with the learned potential PET-MAD, 64 runs (174 atoms): 2,165 to 7,647 s each on 4 vCPUs (AMD EPYC, Intel Xeon).", "r²SCAN relaxation, 128 runs (174 atoms): 92 to 1,336 s each on 16 vCPUs (AMD EPYC, Intel Xeon).", "HSE06 single point, 4 runs (174 atoms): 486 to 856 s each on 16 vCPUs (AMD EPYC, Intel Xeon)."]}